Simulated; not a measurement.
{"formula": "RaSr2Mn2Si4O14", "space_group": "C2", "property": "magnetic ordering temperature, exchange couplings and magnons", "method": {"name": "r²SCAN+U (U = 1.7 eV on Mn) fit to collinear orders' energies, with a classical Monte Carlo", "program": "The DFT code and UppASD 6.0.2", "known_error": "On oxides and fluorides with a U it was mostly too low, and came within a quarter of the measured ordering temperature for 7 of 9 in our first test but only 1 of 11 in a second, where it gave 0.1 to 2 times the measured one, and it was far too high for a ferromagnetic iodide."}, "notes": ["These values belong to the calculated collinear order, which may well not be the real one, and another order would have others.", "The couplings are from the energies of collinear orders, with the relaxed crystal held. 13 runs were made, in cells of up to 46 atoms. The k-meshes have 18 to 36 points.", "The Curie–Weiss temperature is much rougher than an ordering temperature, and can have the wrong sign where couplings compete.", "A coupling's neighbours are the number of such pairs that an atom of its first site has, on average.", "With the same couplings, quantum spins S would have mean-field and Curie–Weiss temperatures (S + 1)/S times as large as these classical ones.", "With a U the couplings and magnons may still be too strong. Classical spins order too low, which can hide that in the temperature.", "An element's sites are numbered as they come in the structure.", "The values leave out spin–orbit coupling.", "The remaining notes are on the crystal's structure and ground state.", "Nearly all the compounds of Ra from which the hull is built are copies of like elements' compounds, so a missing competing phase is likelier than usual.", "In our tests on oxides, the gap in r²SCAN with a U missed measured ones by 0.5 eV on average, and was about as often too wide as too narrow.", "r²SCAN+U can choose the wrong magnetic order, or give one to a crystal that really has none."], "caution": "Some of these results are doubtful; see the notes after them.", "structure": {"cell": {"a": 14.767, "b": 7.817, "c": 5.181, "beta": 93.19}, "sites": [["Ra", "2a", 0, -0.0007, 0], ["Sr", "4c", 0.2032, 0.3218, 0.9811], ["Mn", "2a", 0, 0.5256, 0], ["Mn", "2b", 0, 0.3348, 0.5], ["Si", "4c", 0.1312, 0.6492, 0.4616], ["Si", "4c", 0.1756, 0.0272, 0.5116], ["O", "4c", 0.0593, 0.35, 0.1927], ["O", "4c", 0.0631, 0.6985, 0.2202], ["O", "4c", 0.0987, 0.1452, 0.6274], ["O", "4c", 0.0986, 0.5116, 0.6685], ["O", "4c", 0.1621, 0.8279, 0.6192], ["O", "4c", 0.1872, 0.0319, 0.2078], ["O", "4c", 0.2268, 0.5836, 0.3306]], "relaxed_in": "r²SCAN+U (U = 1.7 eV on Mn)", "starting_structure": "a guess, made by putting other elements into another crystal's structure, with its cell estimated from like compounds, by learned potentials and a fit to DFT's volumes"}, "values": {"curie_temperature_K": null, "mean_field_temperature_K": 117, "curie_weiss_temperature_K": 117, "model_keeps_the_order": true, "magnon_bandwidth_meV": 32, "mean_spins_with_what_they_induce_μB": {"Mn1": 4.0, "Mn2": 4.0}, "chief_couplings": [{"pair": "Mn1–Mn2", "distance_Å": 2.99, "neighbours": 2, "J_meV": 15.9}, {"pair": "Mn1–Mn1", "distance_Å": 5.18, "neighbours": 2, "J_meV": -1.2}, {"pair": "Mn2–Mn2", "distance_Å": 5.18, "neighbours": 2, "J_meV": -0.49}]}, "ground_state": {"method": "r²SCAN+U", "program": "dft", "energy_above_hull_meV_per_atom": 0, "magnetic_order": "ferromagnetic", "kind_of_order_is_decided_in_this_method": false}, "notes_on_the_results": {"notes": ["They are fitted to E = −Σ J e·e over pairs of unit vectors, so a positive J favours parallel spins. There are 5 couplings, out to 8.1 Å, which take in those of longer bonds. Of the couplings, 2 are too small to tell from none, and taken as none. The fit misses the energies by 0.02 meV per spin, where those energies span 32 meV per spin.", "All of one atom's couplings add up to: Mn1 +29.5, Mn2 +30.9 meV.", "In the model this order is stable against every small turn, so no spiral, canting or other order lies lower.", "In a classical Monte Carlo (UppASD) it orders at 3.5 K, against 117 K in mean field. Its couplings of over a twentieth of the strongest join the spins only into chains. The Monte Carlo's figure then rests on what little holds the order together, and on the shape of the sample that was simulated, so it isn't given as a value. Whether and where the real crystal orders would also depend on quantum fluctuations and on the anisotropy, which is left out.", "The magnons are from linear spin-wave theory without anisotropy, and some spins twist almost freely, at least in one direction, so no stiffness is given for the long waves.", "The remaining notes are on the crystal's structure and ground state.", "The magnetic order is undecided, since the lowest states are too close to rank with confidence."]}, "run_times": {"this_property": ["r²SCAN+U single point, 2 runs (23 atoms, 36 k-points, spin-polarised): 1.9 to 2.0 min each on 4 vCPUs (Intel Xeon).", "r²SCAN+U single point, 11 runs (46 atoms, spin-polarised): from 28 s to 2.1 min (both of those: 18 k-points) on 16 vCPUs, summing to 16 min.", "UppASD, classical Heisenberg Monte Carlo temperature scan with the model's ground state and spin waves (2 spins and 4 couplings per cell, supercells of some thousands of spins): 34 s on 16 vCPUs (AMD EPYC).", "Together these used 4.7 vCPU-hours."]}}